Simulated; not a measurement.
{"material": "amorphous SiO₂/largely crystalline HfO₂ with an oxide layer of 50% Gd and 50% Tm", "family": "dipole layers between amorphous silica and largely crystalline hafnia", "design": {"dopant": "Tm", "codopant": "Gd", "share": 50}, "added_cations_1e14_per_cm2": {"Gd": 3.63, "Tm": 3.63}, "method": "Learned potentials made this structure. NEP89 quenched the two films, and PET-MAD relaxed them, and then, with every mass set to 25 u, melted the middle of the stack at 5000 K, held it at 3200 K for 4.5 ps, cooled it to 1400 K in 9 ps and then to 100 K, and relaxed it. r²SCAN in VASP at 420 eV (PAW, Γ point, dipole correction) then relaxed it for up to 12 steps, towards 0.12 eV/Å. Atoms tagged 0 stayed where the potentials put them, and those tagged 2 moved as one body. A threshold shift is the vacuum step of a blank, which is the same stack with a layer of HfO₂, less this stack's. The learned potential is poor for open 4f shells, so it melted Y in place of Gd, and only the DFT relaxation tells the two apart. There Gd is trivalent, with its 4f electrons held in the core, so their levels are left out of the gap. The learned potential is poor for open 4f shells, so it melted Lu in place of Tm, and only the DFT relaxation tells the two apart. There Tm is trivalent, with its 4f electrons held in the core, so their levels are left out of the gap. Our DFT code has no PAW file of Eu, Gd or Yb with 4f in the core, so VASP calculated these cells. The undoped ones are our DFT code's.", "check_against_measurements": "This method missed its check: for six elements, differences between mean shifts were 0.32 V off, where 0.25 was allowed and predicting no change gives 0.44. That supports a large change's direction, and not its size. The other quantities are unchecked. Measured with Gd alone, in other stacks: about −0.35 V from a cap of unknown dose, though +0.11 V without the gate's silicon overlayer (Caraveo-Frescas et al., Applied Physics Letters, 2012). No measured shift was compared for Tm.", "limits": "There is no silicon channel, gate metal or fixed charge, and the layer was put at the interface by hand. The potentials have no explicit long-range electrostatics. PET-MAD's energies favour large dipoles more than r²SCAN's do, so it probably exaggerates differences between layers. The slab's free faces can set its gap. The melt's height is fixed by an assumed volume for each oxide, which the added thickness mostly repeats.", "note": "This is one small glass. Its step scatters from glass to glass by 0.6 to 1.2 V, depending on the layer, so only the mean of many is a prediction. A state's shares are of its weight inside VASP's PAW spheres, and another division would give other shares.", "caution": "Some of these results are doubtful; see the notes after them.", "zero_of_the_shifts": "The blank only adds HfO₂ to HfO₂, which should shift nothing, yet its vacuum step lies 0.26 ± 0.05 V from that of the stack with no layer, for an unknown cause. So the zero of these shifts is unsure by about that much, and those from the blank were mostly more negative than the measured ones.", "threshold_shift_of_all_cells_V": {"mean": -0.281, "standard_error": 0.082, "cells": 128, "mean_from_the_stack_with_no_layer": -0.016}, "r2SCAN": {"vacuum_step_hafnia_less_silica_eV": -0.368, "slab_gap_eV": 3.871, "highest_filled_state_shares": {"O": 0.9, "Si": 0.0, "Hf": 0.08, "Gd": 0.02, "Tm": 0.0}, "lowest_empty_state_shares": {"O": 0.3, "Si": 0.05, "Hf": 0.31, "Gd": 0.15, "Tm": 0.19}, "threshold_shift_V": -0.658, "largest_force_left_eV_per_angstrom": 0.153, "dopants": {"Gd": {"effective_coordination_number": 5.74, "oxygen_bond_angstrom": 2.309, "share_of_its_oxygens_on_Si": 0.16, "share_of_its_oxygens_on_Hf": 0.84}, "Tm": {"effective_coordination_number": 4.78, "oxygen_bond_angstrom": 2.186, "share_of_its_oxygens_on_Si": 0.61, "share_of_its_oxygens_on_Hf": 0.44}}, "Si_O_Si_bridges": 42, "oxygens_on_one_Si": 12, "O_O_bonds": 0}, "structure_from_the_learned_potentials": {"cell_angstrom": [10.5, 10.5, 29.0], "elements": "O Si O Si O O O O O O Si O Si O O O O Si O Si O O O Si O O Si O O O O Si Si Si O O Si O Si O O O O O O O Si Si Si O Si O Si Si O Si O O O O Si O Si Si O O O O O O Si O O Hf O O O O O O O Hf O O Hf O O Hf Hf Hf Hf O O O O O Hf O O O O O Hf O Hf Hf Hf O Hf O Hf Hf O O O Hf O Hf Hf O O O O Hf O O O O O O Hf O O Hf O O Hf O O Hf Hf O O O Gd Tm Tm Tm O O Gd O O Gd O O Gd O O O O Tm O O", "tags": "10001100010110110101101110011001111100011100111000100111100001000000010011211212221112221112221121211221212112211211211221221222211222112112221111111111111111111111", "positions_angstrom": [[1.14, 3.053, 10.363], [8.499, 0.38, 6.414], [6.005, 5.307, 8.006], [9.253, 5.872, 6.948], [6.879, 3.476, 9.917], [4.559, 4.439, 9.922], [2.183, 1.842, 8.194], [8.112, 10.235, 7.857], [0.698, 2.908, 6.274], [6.135, 9.024, 9.428], [9.8, 2.844, 7.121], [8.651, 6.882, 10.854], [0.995, 1.819, 9.295], [5.594, 0.103, 7.387], [9.176, 8.862, 16.14], [8.691, 7.969, 13.437], [1.512, 9.627, 7.863], [5.526, 8.397, 10.803], [10.091, 1.973, 8.458], [9.749, 6.922, 9.696], [2.451, 5.388, 10.999], [7.318, 10.379, 5.402], [6.894, 0.95, 9.714], [4.064, 5.534, 11.029], [2.515, 8.679, 9.856], [7.854, 5.862, 6.116], [1.434, 7.113, 6.099], [0.761, 0.445, 10.196], [4.598, 7.047, 10.608], [1.994, 0.681, 5.834], [9.397, 4.352, 7.487], [1.117, 9.323, 10.486], [4.314, 0.795, 11.68], [1.006, 4.651, 10.864], [4.041, 7.244, 14.303], [6.588, 7.961, 11.941], [5.011, 2.874, 6.199], [5.503, 6.865, 5.898], [4.252, 7.87, 5.906], [5.608, 1.765, 11.722], [1.153, 9.426, 12.108], [8.189, 2.275, 11.803], [9.069, 6.907, 8.212], [4.816, 9.271, 5.19], [10.471, 8.358, 9.917], [4.494, 5.236, 12.593], [6.58, 4.607, 16.163], [2.5, 8.381, 8.255], [2.096, 2.129, 6.59], [8.59, 2.023, 6.391], [4.3, 5.618, 14.172], [5.71, 4.23, 5.618], [5.738, 3.947, 8.882], [7.93, 7.085, 12.291], [7.928, 5.532, 15.861], [6.953, 2.112, 10.832], [0.195, 5.607, 9.818], [1.685, 7.072, 7.719], [0.053, 6.23, 5.981], [9.991, 10.393, 6.108], [1.025, 9.971, 6.333], [4.749, 10.298, 20.181], [6.66, 10.376, 8.569], [6.28, 5.552, 6.405], [3.852, 8.416, 7.373], [5.303, 1.534, 5.317], [3.381, 3.003, 6.164], [5.571, 2.79, 7.743], [1.128, 8.597, 5.504], [4.763, 9.643, 11.636], [5.718, 0.02, 5.764], [2.946, 6.941, 5.414], [1.081, 5.23, 20.237], [8.502, 9.414, 17.976], [6.493, 9.22, 21.99], [4.318, 7.712, 19.373], [1.446, 7.767, 19.565], [6.49, 3.973, 21.991], [8.255, 0.018, 20.067], [8.243, 3.647, 23.802], [8.242, 8.898, 23.803], [4.74, 5.087, 22.285], [5.031, 5.207, 20.175], [8.398, 1.05, 15.401], [10.267, 6.692, 19.676], [9.991, 9.221, 21.986], [1.249, 1.204, 23.75], [8.241, 10.336, 22.276], [9.934, 5.364, 16.092], [9.78, 1.543, 19.628], [2.784, 1.936, 19.752], [9.994, 1.246, 21.795], [4.743, 1.204, 23.749], [2.989, 3.974, 21.992], [0.41, 6.821, 15.103], [1.468, 0.035, 20.19], [4.743, 10.334, 22.277], [2.626, 8.854, 17.389], [1.24, 3.644, 23.81], [7.966, 2.516, 19.482], [6.959, 8.162, 17.507], [6.492, 6.497, 21.8], [2.991, 7.75, 23.381], [0.289, 0.82, 14.121], [2.991, 2.498, 23.377], [2.362, 3.856, 16.719], [9.992, 2.5, 23.378], [0.219, 4.501, 12.234], [10.152, 1.907, 15.734], [1.237, 8.898, 23.804], [1.242, 5.085, 22.284], [6.536, 0.927, 15.864], [9.832, 0.752, 17.772], [2.994, 1.251, 21.789], [1.825, 1.892, 16.042], [2.906, 9.179, 19.368], [4.737, 3.645, 23.805], [6.366, 0.897, 19.674], [2.737, 0.16, 16.401], [9.995, 3.97, 21.991], [8.234, 1.208, 23.747], [6.375, 9.562, 14.805], [1.248, 6.457, 23.753], [1.24, 10.337, 22.276], [5.193, 2.473, 19.666], [2.996, 6.5, 21.797], [2.99, 9.225, 21.995], [9.991, 6.496, 21.8], [8.243, 6.456, 23.755], [7.992, 5.335, 20.121], [6.554, 4.016, 19.532], [6.49, 1.247, 21.791], [4.743, 8.894, 23.803], [6.492, 7.748, 23.382], [3.093, 4.86, 14.974], [3.138, 3.517, 18.463], [9.992, 7.753, 23.379], [4.485, 0.448, 15.667], [6.85, 0.347, 17.747], [6.49, 2.499, 23.375], [8.244, 5.086, 22.282], [4.742, 6.454, 23.759], [8.732, 8.071, 19.428], [0.937, 2.555, 19.672], [10.466, 9.018, 14.236], [4.407, 9.397, 13.988], [7.45, 7.824, 15.449], [1.561, 1.044, 12.373], [3.113, 1.188, 10.749], [0.38, 3.733, 16.85], [3.002, 5.862, 19.451], [2.262, 5.751, 17.369], [9.536, 3.584, 14.806], [6.477, 7.15, 19.515], [9.869, 6.129, 17.842], [3.141, 0.633, 18.323], [2.385, 7.253, 15.876], [5.611, 5.414, 15.115], [6.468, 3.011, 15.911], [7.638, 5.635, 12.886], [3.566, 0.747, 13.149], [8.841, 3.945, 12.871], [6.269, 4.901, 17.745], [2.232, 9.328, 14.88]]}, "structure_after_r2SCAN": {"cell_angstrom": [10.5, 10.5, 29.0], "elements": "O Si O Si O O O O O O Si O Si O O O O Si O Si O O O Si O O Si O O O O Si Si Si O O Si O Si O O O O O O O Si Si Si O Si O Si Si O Si O O O O Si O Si Si O O O O O O Si O O Hf O O O O O O O Hf O O Hf O O Hf Hf Hf Hf O O O O O Hf O O O O O Hf O Hf Hf Hf O Hf O Hf Hf O O O Hf O Hf Hf O O O O Hf O O O O O O Hf O O Hf O O Hf O O Hf Hf O O O Gd Tm Tm Tm O O Gd O O Gd O O Gd O O O O Tm O O", "tags": "10001100010110110101101110011001111100011100111000100111100001000000010011211212221112221112221121211221212112211211211221221222211222112112221111111111111111111111", "positions_angstrom": [[1.163, 3.075, 10.345], [8.499, 0.38, 6.414], [6.005, 5.307, 8.006], [9.253, 5.872, 6.948], [6.896, 3.492, 9.906], [4.534, 4.425, 9.874], [2.183, 1.842, 8.194], [8.112, 10.235, 7.857], [0.698, 2.908, 6.274], [6.183, 8.992, 9.374], [9.8, 2.844, 7.121], [8.637, 6.813, 10.788], [1.0, 1.831, 9.294], [5.594, 0.103, 7.387], [9.381, 8.831, 16.028], [8.796, 7.943, 13.327], [1.512, 9.627, 7.863], [5.568, 8.38, 10.75], [10.091, 1.973, 8.458], [9.776, 6.919, 9.68], [2.485, 5.381, 11.039], [7.318, 10.379, 5.402], [6.879, 0.958, 9.698], [4.101, 5.529, 10.992], [2.527, 8.673, 9.847], [7.854, 5.862, 6.116], [1.434, 7.113, 6.099], [0.792, 0.454, 10.174], [4.62, 7.044, 10.553], [1.994, 0.681, 5.834], [9.397, 4.352, 7.487], [1.135, 9.336, 10.468], [4.383, 0.816, 11.597], [1.03, 4.67, 10.856], [4.246, 7.229, 14.161], [6.622, 7.958, 11.9], [5.011, 2.874, 6.199], [5.503, 6.865, 5.898], [4.252, 7.87, 5.906], [5.668, 1.797, 11.71], [1.232, 9.456, 12.073], [8.272, 2.254, 11.738], [9.069, 6.907, 8.212], [4.816, 9.271, 5.19], [10.476, 8.361, 9.932], [4.651, 5.192, 12.497], [6.811, 4.568, 15.995], [2.5, 8.381, 8.255], [2.096, 2.129, 6.59], [8.59, 2.023, 6.391], [4.504, 5.603, 14.07], [5.71, 4.23, 5.618], [5.738, 3.947, 8.882], [7.963, 7.066, 12.236], [8.164, 5.479, 15.69], [7.0, 2.122, 10.807], [0.258, 5.63, 9.784], [1.685, 7.072, 7.719], [0.053, 6.23, 5.981], [9.991, 10.393, 6.108], [1.025, 9.971, 6.333], [5.059, 10.33, 20.01], [6.66, 10.376, 8.569], [6.28, 5.552, 6.405], [3.852, 8.416, 7.373], [5.303, 1.534, 5.317], [3.381, 3.003, 6.164], [5.571, 2.79, 7.743], [1.128, 8.597, 5.504], [4.842, 9.667, 11.538], [5.718, 0.02, 5.764], [2.946, 6.941, 5.414], [1.347, 5.247, 20.068], [8.756, 9.451, 17.845], [6.797, 9.251, 21.807], [4.566, 7.746, 19.18], [1.697, 7.776, 19.385], [6.794, 4.004, 21.808], [8.548, 0.057, 19.897], [8.547, 3.678, 23.619], [8.547, 8.929, 23.62], [5.045, 5.118, 22.102], [5.348, 5.24, 20.009], [8.619, 1.032, 15.333], [10.525, 6.696, 19.513], [10.296, 9.252, 21.804], [1.553, 1.236, 23.567], [8.545, 10.367, 22.094], [10.169, 5.322, 15.985], [10.087, 1.576, 19.483], [3.097, 1.926, 19.575], [10.299, 1.277, 21.613], [5.047, 1.236, 23.566], [3.293, 4.005, 21.809], [0.596, 6.783, 14.965], [1.772, 0.054, 20.028], [5.047, 10.366, 22.095], [2.818, 8.867, 17.237], [1.544, 3.676, 23.627], [8.277, 2.542, 19.322], [7.199, 8.218, 17.399], [6.796, 6.528, 21.617], [3.295, 7.782, 23.198], [0.456, 0.8, 14.068], [3.295, 2.529, 23.194], [2.578, 3.822, 16.584], [10.296, 2.531, 23.195], [0.205, 4.517, 12.2], [10.372, 1.889, 15.68], [1.541, 8.929, 23.621], [1.546, 5.116, 22.101], [6.748, 0.898, 15.714], [10.115, 0.752, 17.633], [3.298, 1.282, 21.607], [2.045, 1.893, 15.898], [3.154, 9.179, 19.196], [5.042, 3.676, 23.622], [6.66, 0.931, 19.511], [2.951, 0.167, 16.26], [10.299, 4.001, 21.808], [8.539, 1.239, 23.564], [6.575, 9.549, 14.703], [1.552, 6.488, 23.571], [1.545, 10.368, 22.094], [5.504, 2.505, 19.496], [3.3, 6.532, 21.614], [3.294, 9.256, 21.812], [10.295, 6.528, 21.617], [8.548, 6.488, 23.572], [8.315, 5.359, 19.967], [6.874, 4.037, 19.401], [6.794, 1.278, 21.608], [5.047, 8.926, 23.62], [6.797, 7.78, 23.199], [3.306, 4.814, 14.847], [3.415, 3.503, 18.291], [10.296, 7.784, 23.196], [4.693, 0.464, 15.53], [7.098, 0.378, 17.592], [6.794, 2.531, 23.192], [8.548, 5.118, 22.099], [5.046, 6.485, 23.576], [9.038, 8.113, 19.268], [1.25, 2.55, 19.507], [10.617, 8.983, 14.129], [4.589, 9.398, 13.876], [7.621, 7.79, 15.368], [1.655, 1.096, 12.34], [3.195, 1.21, 10.653], [0.597, 3.698, 16.762], [3.283, 5.847, 19.268], [2.411, 5.701, 17.215], [9.739, 3.544, 14.741], [6.729, 7.207, 19.4], [10.06, 6.118, 17.7], [3.417, 0.624, 18.151], [2.579, 7.241, 15.745], [5.8, 5.445, 15.045], [6.678, 2.995, 15.634], [7.63, 5.636, 12.853], [3.656, 0.748, 13.065], [8.84, 3.926, 12.896], [6.552, 4.804, 17.585], [2.457, 9.332, 14.745]]}, "notes_on_the_results": {"known_limit": "Where our DFT code holds a lanthanide's 4f shell in the core, it uses pslibrary's PAW files with an added f projector. That projector was set by agreement with VASP, so a repeat in VASP isn't wholly independent. "}, "run_times": ["melt and quench of 2 cells with the learned potential PET-MAD, 64 runs (164 atoms): 3,252 to 5,712 s each on 4 vCPUs (AMD EPYC, Intel Xeon).", "r²SCAN relaxation in VASP, 128 runs (164 atoms): 1,380 to 11,804 s each on 16 vCPUs (AMD EPYC, Intel Xeon).", "HSE06 single point in VASP, 4 runs (164 atoms): 1,364 to 2,276 s each on 16 vCPUs (AMD EPYC)."]}